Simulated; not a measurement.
{"series": "Binding of NO₃⁻, to give In(III) with n × nitrate, at a net charge of +3 − n", "what_changes": "the number of ligands, n", "about": "These values are gathered from the members' own records, and the series may have further members that aren't given here. A pair of members is compared in the methods that have both. The methods disagree on it if two put it in opposite orders, each by more than any stated margin, and it's otherwise too close to tell if one is within that margin. Signs are counted likewise. A percentage is null where the mean size is within the margin. Agreement between methods doesn't show that they're right.", "quantities": [{"quantity": "log₁₀ K of binding, with 12 outer waters", "methods_and_checks": ["Single points in def2-TZVPD and SMD water, with any CCSD(T) in a local approximation (DLPNO) and near its basis limit, on B3LYP-D4's structures and vibrations of the lowest forms that a learned potential proposed, at 25 °C. Any CCSD(T) has ωB97M-V's outer waters. All methods share their arrangements, which scatter by about 6 kJ/mol a solute, so small differences between members may be chance. Against 553 binding constants that were measured, or follow from measured constants, ωB97M-V's values with 12 outer waters were 2.5 powers of ten off on average (50% of their mean size), with a mean error of +1.8. The other methods' average misses were: PBE0-D3(BJ) 3.3, r²SCAN-D4 2.9, CCSD(T) 2.5 (on 131). Between like-charged cases that differ only in the ion or the ligand, the 2741 changes were off by 67% of their measured mean size, and 92% of the 1754 of a power of ten or more had the right sign. Within one oxidation state, the 2708 changes were off by 67% of their measured mean size, and 92% of the 1736 of a power of ten or more had the right sign. The check of ωB97M-V, whose marks were 2 powers of ten, 50% and 85%, was missed."], "members": [{"member": "n = 1", "note": "[In(H₂O)₆]³⁺ + NO₃⁻ ⇌ [In(NO₃)(H₂O)₅]²⁺ + H₂O.", "ωB97M-V": -1.1, "PBE0-D3(BJ)": -0.9, "r²SCAN-D4": -0.9, "CCSD(T)": 0.4}, {"member": "n = 2", "note": "[In(NO₃)(H₂O)₅]²⁺ + NO₃⁻ ⇌ [In(NO₃)₂(H₂O)₄]⁺ + H₂O.", "ωB97M-V": 1.5, "PBE0-D3(BJ)": 1.6, "r²SCAN-D4": 2.5, "CCSD(T)": 2.6}, {"member": "n = 3", "note": "[In(NO₃)₂(H₂O)₄]⁺ + NO₃⁻ ⇌ [In(NO₃)₃(H₂O)₃] + H₂O. Its record lists a doubt.", "ωB97M-V": -1.1, "PBE0-D3(BJ)": -1.1, "r²SCAN-D4": -0.9}], "agreement": {"margin": 0.5, "all methods": {"on_each_member's_sign": {"agree": 2, "disagree": 0, "too_close_to_tell": 1}, "on_each_pair's_order": {"agree": 2, "disagree": 0, "too_close_to_tell": 1}}, "PBE0-D3(BJ) against ωB97M-V": {"on_each_member's_sign": {"agree": 3, "disagree": 0}, "on_each_pair's_order": {"agree": 2, "disagree": 0, "too_close_to_tell": 1}, "mean_difference": 0.1, "mean_absolute_difference_as_percent_of_the_mean_size": 8.1, "mean_absolute_difference_in_changes_between_members_as_percent_of_their_mean_size": 7.7}, "r²SCAN-D4 against ωB97M-V": {"on_each_member's_sign": {"agree": 3, "disagree": 0}, "on_each_pair's_order": {"agree": 2, "disagree": 0, "too_close_to_tell": 1}, "mean_difference": 0.467, "mean_absolute_difference_as_percent_of_the_mean_size": 37.8, "mean_absolute_difference_in_changes_between_members_as_percent_of_their_mean_size": 30.8}, "CCSD(T) against ωB97M-V": {"on_each_member's_sign": {"agree": 1, "disagree": 0, "too_close_to_tell": 1}, "on_each_pair's_order": {"agree": 1, "disagree": 0}, "mean_difference": 1.3, "mean_absolute_difference_as_percent_of_the_mean_size": 100.0, "mean_absolute_difference_in_changes_between_members_as_percent_of_their_mean_size": 15.4}}}, {"quantity": "log₁₀ K of binding, with no outer waters", "methods_and_checks": ["Single points in def2-TZVPD and SMD water, with any CCSD(T) in a local approximation (DLPNO) and near its basis limit, on B3LYP-D4's structures and vibrations of the lowest forms that a learned potential proposed, at 25 °C. Each species' form was chosen by ωB97M-V, allowing for outer waters, and so needn't be its lowest without them, or in another method. Against 553 binding constants that were measured, or follow from measured constants, ωB97M-V's values with no outer waters were 9.3 powers of ten off on average (185% of their mean size), with a mean error of +9.3. The other methods' average misses were: PBE0-D3(BJ) 10.0, r²SCAN-D4 10.1, LC-ωPBE-D3(BJ) 10.4, CCSD(T) 9.1 (on 188). Between like-charged cases that differ only in the ion or the ligand, the 2741 changes were off by 121% of their measured mean size, and 93% of the 1754 of a power of ten or more had the right sign. Within one oxidation state, the 2708 changes were off by 120% of their measured mean size, and 93% of the 1736 of a power of ten or more had the right sign. The check of ωB97M-V, whose marks were 2 powers of ten, 50% and 85%, was missed."], "members": [{"member": "n = 1", "note": "[In(H₂O)₆]³⁺ + NO₃⁻ ⇌ [In(NO₃)(H₂O)₅]²⁺ + H₂O.", "ωB97M-V": 2.9, "PBE0-D3(BJ)": 2.7, "r²SCAN-D4": 3.5, "LC-ωPBE-D3(BJ)": 2.3, "CCSD(T)": 4.4}, {"member": "n = 2", "note": "[In(NO₃)(H₂O)₅]²⁺ + NO₃⁻ ⇌ [In(NO₃)₂(H₂O)₄]⁺ + H₂O.", "ωB97M-V": 1.6, "PBE0-D3(BJ)": 1.0, "r²SCAN-D4": 2.0, "LC-ωPBE-D3(BJ)": 0.8, "CCSD(T)": 2.7}, {"member": "n = 3", "note": "[In(NO₃)₂(H₂O)₄]⁺ + NO₃⁻ ⇌ [In(NO₃)₃(H₂O)₃] + H₂O. Its record lists a doubt.", "ωB97M-V": 2.2, "PBE0-D3(BJ)": 2.3, "r²SCAN-D4": 2.9, "LC-ωPBE-D3(BJ)": 1.7}], "agreement": {"margin": 0.5, "all methods": {"on_each_member's_sign": {"agree": 3, "disagree": 0}, "on_each_pair's_order": {"agree": 2, "disagree": 0, "too_close_to_tell": 1}}, "PBE0-D3(BJ) against ωB97M-V": {"on_each_member's_sign": {"agree": 3, "disagree": 0}, "on_each_pair's_order": {"agree": 2, "disagree": 0, "too_close_to_tell": 1}, "mean_difference": -0.233, "mean_absolute_difference_as_percent_of_the_mean_size": 13.4, "mean_absolute_difference_in_changes_between_members_as_percent_of_their_mean_size": 53.8}, "r²SCAN-D4 against ωB97M-V": {"on_each_member's_sign": {"agree": 3, "disagree": 0}, "on_each_pair's_order": {"agree": 3, "disagree": 0}, "mean_difference": 0.567, "mean_absolute_difference_as_percent_of_the_mean_size": 25.4, "mean_absolute_difference_in_changes_between_members_as_percent_of_their_mean_size": 23.1}, "LC-ωPBE-D3(BJ) against ωB97M-V": {"on_each_member's_sign": {"agree": 3, "disagree": 0}, "on_each_pair's_order": {"agree": 3, "disagree": 0}, "mean_difference": -0.633, "mean_absolute_difference_as_percent_of_the_mean_size": 28.4, "mean_absolute_difference_in_changes_between_members_as_percent_of_their_mean_size": 23.1}, "CCSD(T) against ωB97M-V": {"on_each_member's_sign": {"agree": 2, "disagree": 0}, "on_each_pair's_order": {"agree": 1, "disagree": 0}, "mean_difference": 1.3, "mean_absolute_difference_as_percent_of_the_mean_size": 57.8, "mean_absolute_difference_in_changes_between_members_as_percent_of_their_mean_size": 30.8}}}, {"quantity": "the product's shortest bond from the centre to that ligand, in Å", "methods_and_checks": ["B3LYP-D4 in C-PCM water, with no outer waters. Each species' form was chosen by ωB97M-V, allowing for outer waters, and so needn't be its lowest without them, or in another method."], "members": [{"member": "n = 1", "note": "In [In(NO₃)(H₂O)₅]²⁺.", "B3LYP-D4": 2.185}, {"member": "n = 2", "note": "In [In(NO₃)₂(H₂O)₄]⁺.", "B3LYP-D4": 2.183}, {"member": "n = 3", "note": "In [In(NO₃)₃(H₂O)₃].", "B3LYP-D4": 2.19}]}]}